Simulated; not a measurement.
{"film": "amorphous In₂O₃", "defect": "one added H", "series": "Added H atoms in amorphous In₂O₃, from site to site", "method": "Plane-wave PAW DFT in our DFT code, at the one k-point (¼, ¼, ¼) and at the film's own fixed lattice. r²SCAN found the structures, with the middle of a smooth cutoff at 330 eV in the searches and then at 540 eV. HSE06, DD-PBE0 and HISS are single points at those structures, at 510 eV. DD-PBE0 has 1/ε∞ = 0.243 of exact exchange, by the film's calculated ε∞, and HISS is a double range-separated hybrid. An even number of electrons was relaxed without spin, and then tested for a lower magnetic state in r²SCAN, but in the hybrids only at saddles with a narrow gap. \"HSE06, relaxed\" is no single point, but has each structure converged again in HSE06. At each charge DFT relaxed starting structures about the site, and for a full shell that stayed there a learned potential proposed more. The lowest form at the site was taken, which needn't be the lowest in the cell. Where hops were searched, it then settled, step by step, into any lower minimum that it reaches with its electrons kept, either over less than 0.2 eV or, if that minimum is no hop away, by a way no higher than its lowest hop. Values are for the settled form unless they say otherwise. H was searched throughout one sphere, of radius 3.5 Å about an O, so its forms lie at different places. At +1 it's a hydroxyl. At −1 it was searched as H⁻ on metal, and separately as a hydroxyl beside two electrons that metals trap within 4.2 Å of the H, and a level takes the lower of those in each method unless it says otherwise. That second search mostly began by drawing two metals together as the O between them made way. It had no learned potential, hops or settling, so how fast its form arises is unknown, and charge 0 wasn't started from it. A hop moves an O or H by over 1.5 Å to another site, or changes what an H is bonded to. It keeps any trapped electrons at every minimum and saddle on its way, and in r²SCAN has a barrier back of at least 0.15 eV. Its barrier is r²SCAN's highest saddle over the start, with no zero-point energy or correction for images. Where it has several, those within 0.1 eV of that one were tested too, and some lower ones, as where its prefactor is large. Its rate adds the waiting time over any of them that lengthens the wait by a quarter or more in some method. An untested one may still be the slowest. A rate is along that one way, and counts no time in any minimum but the start. A hop's end may fall further. A single hop may be undone, so these aren't the activation energies of diffusion. Climbing-image nudged elastic bands (NEBs) ran towards the likeliest neighbouring minima. A saddle was sought at each hump, and any that converged was relaxed down both sides, until saddles, or NEBs with no hump, joined the two ends, or a few rounds had run. The lowest hops found are given, with each sort of end in turn. Rates are from harmonic transition-state theory with quantum modes and no thermal expansion, times Skodje and Truhlar's tunnelling factor for a parabolic barrier. A prefactor is one saddle's rate divided by exp(−barrier/kT), so it includes the zero-point energy, which the barrier leaves out. Every method's rate has r²SCAN's prefactor, in which any other mode within 15 cm⁻¹ of zero counts as 15. The modes are the whole cell's, at the lower cutoff. Structures and charges are r²SCAN's. In, Ga and Zn count as bonded to O within 2.65, 2.35 and 2.5 Å, and to H within 2.45, 2.2 and 2.25. A bond to O is broken or made if it passes that by 0.15 Å on both sides. Coordinates are in Å from the O, the vacant site, the H or the middle of two H.", "film's_making": "The film is modelled by 7 cubic, periodic and stoichiometric cells of 180 atoms, with no surface and no hydrogen of their own. A learned potential cooled each from a melt, at 30 K/ps from 1,900 to 700 K, at no pressure. Most compositions were cooled more slowly, but those like this one then tend to crystallise. 5 more of this film's cells were dropped for beginning to crystallise. r²SCAN relaxed the cells to zero pressure, though a cube keeps a shear stress of about 1 GPa, and aged them: it put a vacancy (neutral, and +2) or a proton at each O, or a hydride beside each metal atom, relaxed, undid that and relaxed again, and kept any form that was over 0.04 eV lower with no O–O or metal–metal bond. A wider search can still find lower ones. A sputtered or ALD film isn't made so, and its structure may differ.", "known_errors": "At 34 sites r²SCAN's search was repeated with twice the effort and another seed. Of their 50 lowest barriers, 37 stayed within 0.05 eV. The rest moved by a median of 24%, and three several-fold, mostly as the defect began in another form. At the full cutoff and with opposite finite differences, 12 hops' r²SCAN prefactors moved by 0.08 of a decade (root mean square; 20%), but the harmonic approximation itself wasn't tested. Converged again in cells eight times as large, in r²SCAN at the lower cutoff, 61 barriers moved by 0.10 eV (root mean square; 12% of their mean), and most where the defect rearranges the film widely. Nine more had saddles whose filled level lay over r²SCAN's conduction edge or within 0.3 eV of it, and at least four of those ionised. Even with their electrons kept at the defect, the nine fell by 25% on average (17% in HSE06 at those structures), and two by over 75%. At the same structures, 31 r²SCAN barriers differed in VASP by 0.05 eV (root mean square; 6%). Against the RPA at the same structures, 36 barriers of defects with H were on average 12% lower in r²SCAN, and 7 to 8% in HSE06 and DD-PBE0, while HISS's scattered by 12%. For 24 of bare vacancies, the root mean square difference was 5% in HSE06 and DD-PBE0, 10% in r²SCAN and 14% in HISS. ", "lab_check": "We found no measurement of single hops in a film, or of H⁻'s, so only H⁺'s long-range diffusion was tested. For H⁺ in crystalline In₂O₃, HSE06's diffusivity at 450 °C was 6 times the measured one, within our bar of 30 times, but its activation energy was 44% (0.21 eV) too high, which misses our bar of 25%. In amorphous InGaZnO₄, HSE06's diffusivity (a geometric mean of eight cells) was off from four measured ones by a factor of 12 (from the logarithms' root mean square), within the bar of 30, being about 12 times too low at 100 °C and 19 times too high at 400. Its activation energy was 54% (0.44 eV) over the slope through those four, which misses the bar of 25%, and the other methods' were 46 to 68% over. The search was widened after the first comparison, in which HSE06 had a factor of 14 and 61%. The four are from one study, by way of a later paper's figure, of films rich in H whose ratio we took to be 1:1:1, and don't lie on one line: deuterium's slope up to 200 °C is 0.89 eV, and H's from 300 °C is 1.29. In crystalline ZnO, where we set no bar as measured slopes disagree, HSE06's diffusivity at 300 °C was about 85 times two measured ones, which traps may lower. Models of films' anneals and transistors' drift that were built on like calculations have missed their tests against measurements.", "cell": {"atoms": "In72 O108", "side_Å": 13.46, "film's_density_g/cm³": 6.77}, "site": "cell 1, site 90, an O that was chosen at random, apart from its cell's others", "charges": [{"charge": "+1", "start": {"hydrogen_is": "a hydroxyl", "hydrogen": [{"nearest_O_Å": 1.044, "next_O_Å": 1.42, "between_those_O_Å": 2.46, "nearest_O's_metals": "In at 2.14 Å (6 O), In at 2.17 Å (6 O), In at 2.20 Å (5 O)", "Bader_charge_e": 0.62}]}, "search": "30 relaxations at neighbouring places, 66 NEBs and 73 saddles", "hops": [{"hop": "the proton moves to another O", "saddles_on_the_way": 2, "H_moves_Å": [2.72], "film's_change": {"furthest_move": "O by 1.49 Å", "move_over_0.5_Å": "12 O and 8 In", "bonds_broken": "13 In–O", "bonds_made": "11 In–O"}, "saddle": {"its_unstable_mode_moves_most": "H", "hydrogen": [{"nearest_O_Å": 1.189, "next_O_Å": 1.22, "between_those_O_Å": 2.34, "nearest_O's_metals": "In at 2.13 Å (6 O), In at 2.15 Å (6 O), In at 2.19 Å (6 O)", "Bader_charge_e": 0.59}], "atoms_within_3.5_Å_of_the_moving_H_xyz": "H 0.00 0.00 0.00; O -0.25 0.65 -0.96; O 0.50 -0.96 0.57; In 0.91 -1.09 -1.63; In 2.10 0.57 1.23; In -1.46 -1.77 1.10; In -2.34 1.00 -1.10; O 2.80 -0.06 -0.79; O -2.58 -1.24 -0.59; In 0.42 2.69 -1.15; O 0.70 1.09 2.72; O -2.31 1.88 0.90; O 1.88 2.55 0.38; O -1.94 -0.56 2.80; In -1.41 1.48 2.82", "imaginary_wavenumber_cm⁻¹": 700}, "end": {"hydrogen_is": "a hydroxyl", "hydrogen": [{"nearest_O_Å": 1.0, "next_O_Å": 1.59, "between_those_O_Å": 2.46, "nearest_O's_metals": "In at 2.25 Å (6 O), In at 2.25 Å (6 O), In at 2.42 Å (6 O)", "Bader_charge_e": 0.59}]}, "end_over_the_start_eV": {"r²SCAN": 0.36, "HSE06": 0.51, "DD-PBE0": 0.49, "HISS": 0.61, "HSE06, relaxed": 0.55}, "barrier_eV": {"r²SCAN": 0.52, "HSE06": 0.63, "DD-PBE0": 0.62, "HISS": 0.73, "HSE06, relaxed": 0.65}, "barrier's_range_across_methods": {"eV": 0.21, "percent_of_their_mean": 33}, "zero-point_change_eV": -0.13, "other_saddles_that_slow_it": [{"over_r²SCAN's_highest_eV": {"r²SCAN": -0.02, "HSE06": -0.04, "DD-PBE0": -0.04, "HISS": -0.09}, "imaginary_wavenumber_cm⁻¹": 124, "zero-point_change_eV": -0.02, "prefactor_THz": {"100 °C": 33.0, "250 °C": 42.0, "400 °C": 49.0}}], "rates": {"100 °C": {"prefactor_THz": 3500.0, "log10_of_the_rate_per_second": {"r²SCAN": 6.8, "HSE06": 5.5, "DD-PBE0": 5.7, "HISS": 4.9, "HSE06, relaxed": 5.3}, "range_in_decades": 1.9, "H's_rate_over_D's": 0.7}, "250 °C": {"prefactor_THz": 1600.0, "log10_of_the_rate_per_second": {"r²SCAN": 8.8, "HSE06": 7.9, "DD-PBE0": 8.0, "HISS": 7.4, "HSE06, relaxed": 7.8}, "range_in_decades": 1.4, "H's_rate_over_D's": 0.8}, "400 °C": {"prefactor_THz": 1100.0, "log10_of_the_rate_per_second": {"r²SCAN": 9.9, "HSE06": 9.2, "DD-PBE0": 9.3, "HISS": 8.8, "HSE06, relaxed": 9.1}, "range_in_decades": 1.1, "H's_rate_over_D's": 0.8}}, "notes": ["Its prefactor is unusually large, as the modes are much softer at the saddle. The harmonic rate may be too high.", "Its rates, and H's over D's (in r²SCAN), count the other saddle given too, while the barrier and the prefactor beside them are those of r²SCAN's highest alone. A height over it is from single points at both saddles, as the search left them, with spin tested only at a narrow gap. Relaxed HSE06 takes HSE06's."]}, {"hop": "the proton moves to another O", "saddles_on_the_way": 2, "H_moves_Å": [2.28], "film's_change": {"furthest_move": "O by 1.15 Å", "move_over_0.5_Å": "7 O and 2 In", "bonds_broken": "2 In–O", "bonds_made": "4 In–O"}, "saddle": {"its_unstable_mode_moves_most": "H", "hydrogen": [{"nearest_O_Å": 1.235, "next_O_Å": 1.24, "between_those_O_Å": 2.42, "nearest_O's_metals": "In at 2.30 Å (6 O), In at 2.30 Å (6 O), In at 2.35 Å (6 O), In at 2.48 Å (6 O)", "Bader_charge_e": 0.59}], "atoms_within_3.5_Å_of_the_moving_H_xyz": "H 0.00 0.00 0.00; O 0.86 0.74 -0.50; O -1.12 -0.32 0.41; In -1.29 1.46 -0.83; O 1.38 -1.60 1.03; In 2.02 0.36 1.51; In -0.66 -1.84 1.82; O -1.22 -0.18 -2.42; In 1.00 -0.10 -2.63; In -2.22 -1.60 -0.97; O -0.69 2.97 0.80; O 0.73 -2.30 -2.17; O -1.20 -3.08 0.28; In 1.11 3.20 -0.32; O 0.80 0.95 3.18; In 2.24 -2.52 -0.72", "imaginary_wavenumber_cm⁻¹": 1090}, "end": {"hydrogen_is": "a hydroxyl", "hydrogen": [{"nearest_O_Å": 0.983, "next_O_Å": 2.04, "between_those_O_Å": 2.75, "nearest_O's_metals": "In at 2.18 Å (5 O), In at 2.22 Å (6 O), In at 2.25 Å (6 O)", "Bader_charge_e": 0.58}]}, "end_over_the_start_eV": {"r²SCAN": 0.37, "HSE06": 0.45, "DD-PBE0": 0.44, "HISS": 0.44, "HSE06, relaxed": 0.47}, "barrier_eV": {"r²SCAN": 0.72, "HSE06": 0.84, "DD-PBE0": 0.83, "HISS": 0.93, "HSE06, relaxed": 0.86}, "barrier's_range_across_methods": {"eV": 0.21, "percent_of_their_mean": 25}, "zero-point_change_eV": -0.14, "other_saddles_that_slow_it": [{"over_r²SCAN's_highest_eV": {"r²SCAN": -0.14, "HSE06": -0.17, "DD-PBE0": -0.18, "HISS": -0.24}, "imaginary_wavenumber_cm⁻¹": 472, "zero-point_change_eV": -0.02, "prefactor_THz": {"100 °C": 5.5, "250 °C": 6.3, "400 °C": 7.3}}], "rates": {"100 °C": {"prefactor_THz": 900.0, "log10_of_the_rate_per_second": {"r²SCAN": 4.8, "HSE06": 3.4, "DD-PBE0": 3.5, "HISS": 2.4, "HSE06, relaxed": 3.1}, "range_in_decades": 2.4, "H's_rate_over_D's": 2.0}, "250 °C": {"prefactor_THz": 270.0, "log10_of_the_rate_per_second": {"r²SCAN": 7.1, "HSE06": 6.1, "DD-PBE0": 6.1, "HISS": 5.4, "HSE06, relaxed": 5.8}, "range_in_decades": 1.7, "H's_rate_over_D's": 1.5}, "400 °C": {"prefactor_THz": 160.0, "log10_of_the_rate_per_second": {"r²SCAN": 8.4, "HSE06": 7.6, "DD-PBE0": 7.7, "HISS": 7.1, "HSE06, relaxed": 7.4}, "range_in_decades": 1.3, "H's_rate_over_D's": 1.4}}, "notes": ["Its rates, and H's over D's (in r²SCAN), count the other saddle given too, while the barrier and the prefactor beside them are those of r²SCAN's highest alone. A height over it is from single points at both saddles, as the search left them, with spin tested only at a narrow gap. Relaxed HSE06 takes HSE06's."]}, {"hop": "the proton moves to another O", "saddles_on_the_way": 2, "at_the_highest": "H turns on its O", "H_moves_Å": [2.91], "film's_change": {"furthest_move": "O by 1.09 Å", "move_over_0.5_Å": "6 O and 1 In", "bonds_broken": "2 In–O", "bonds_made": "5 In–O"}, "saddle": {"its_unstable_mode_moves_most": "H", "hydrogen": [{"nearest_O_Å": 0.968, "next_O_Å": 1.97, "between_those_O_Å": 2.81, "nearest_O's_metals": "In at 2.23 Å (6 O), In at 2.27 Å (6 O), In at 2.33 Å (7 O)", "Bader_charge_e": 0.56}], "atoms_within_3.5_Å_of_the_moving_H_xyz": "H 0.00 0.00 0.00; O 0.52 0.62 -0.52; O -1.35 -1.43 -0.12; In -0.04 -1.76 1.44; In -1.49 1.64 -0.78; O 1.94 -1.20 0.97; In 2.14 -0.91 -1.22; O -1.22 1.90 1.43; O -1.56 0.48 -2.56; In 1.59 2.57 -0.67; O 0.64 -2.07 -2.34; O -0.77 -0.66 3.15; O -0.15 2.88 -1.94; In -2.96 -0.93 -1.57", "imaginary_wavenumber_cm⁻¹": 505}, "end": {"hydrogen_is": "a hydroxyl", "hydrogen": [{"nearest_O_Å": 0.977, "next_O_Å": 2.24, "between_those_O_Å": 2.91, "nearest_O's_metals": "In at 2.18 Å (6 O), In at 2.31 Å (6 O), In at 2.49 Å (6 O)", "Bader_charge_e": 0.56}]}, "end_over_the_start_eV": {"r²SCAN": 0.43, "HSE06": 0.36, "DD-PBE0": 0.36, "HISS": 0.29, "HSE06, relaxed": 0.4}, "barrier_eV": {"r²SCAN": 0.77, "HSE06": 0.75, "DD-PBE0": 0.75, "HISS": 0.71, "HSE06, relaxed": 0.78}, "barrier's_range_across_methods": {"eV": 0.07, "percent_of_their_mean": 9}, "zero-point_change_eV": -0.01, "rates": {"100 °C": {"prefactor_THz": 39.0, "log10_of_the_rate_per_second": {"r²SCAN": 3.3, "HSE06": 3.4, "DD-PBE0": 3.5, "HISS": 4.1, "HSE06, relaxed": 3.1}, "range_in_decades": 1.0, "H's_rate_over_D's": 1.1}, "250 °C": {"prefactor_THz": 50.0, "log10_of_the_rate_per_second": {"r²SCAN": 6.3, "HSE06": 6.4, "DD-PBE0": 6.5, "HISS": 6.9, "HSE06, relaxed": 6.2}, "range_in_decades": 0.7, "H's_rate_over_D's": 1.1}, "400 °C": {"prefactor_THz": 60.0, "log10_of_the_rate_per_second": {"r²SCAN": 8.0, "HSE06": 8.1, "DD-PBE0": 8.2, "HISS": 8.5, "HSE06, relaxed": 8.0}, "range_in_decades": 0.5, "H's_rate_over_D's": 1.1}}}], "notes": ["It also shifts to and from a neighbouring place, over less than 0.2 eV and with too low a barrier back to count as a hop."]}, {"charge": "−1", "start": {"hydrogen_is": "H on metal", "hydrogen": [{"nearest_O_Å": 2.454, "its_metals": "In at 1.90 Å (5 O), In at 2.03 Å (6 O)", "Bader_charge_e": -0.48}]}, "search": "22 relaxations at neighbouring places, 16 NEBs and 21 saddles", "ionising": "It can give electrons to the conduction band, as it becomes a hydroxyl. In r²SCAN the lowest such way found has its top 0.46 eV over the start. That is only an upper bound, and has no rate, since the band lies well over its true edge at this k-point.", "hops": "None with a converged saddle and its electrons trapped all the way was found within about 2.5 eV, which doesn't show that there is none."}], "note_on_the_runs": "A run of rough relaxations has up to four, with the time of all and the steps of the longest.", "run_times": ["rough r²SCAN relaxations of a search, in our DFT code, 14 runs (181 atoms): 148 to 550 s each on 8 vCPUs (AMD EPYC).", "rough r²SCAN bands, with their saddles and descents, in our DFT code, 82 runs (181 atoms): 111 to 3,107 s each on 8 vCPUs (AMD EPYC, Intel Xeon).", "r²SCAN saddle search and single point, in our DFT code, 4 runs (181 atoms): 374 to 744 s each on 8 vCPUs (AMD EPYC).", "single points in HSE06, DD-PBE0, HISS, with the search for lower states, in our DFT code, 6 runs (181 atoms): 40 to 58 s each on one H200.", "HSE06 saddle search and single point, in our DFT code, 3 runs (181 atoms): 37 to 42 s each on one H200.", "r²SCAN relaxation and single point, in our DFT code, 3 runs (181 atoms): 366 to 440 s each on 8 vCPUs (AMD EPYC).", "HSE06 relaxation and single point, in our DFT code, 3 runs (181 atoms): 26 to 31 s each on one H200.", "the whole cell's rough r²SCAN force constants, by finite differences, in our DFT code, 4 runs (181 atoms): 201 to 283 s each on one H200.", "the whole cell's rough r²SCAN force constants, by finite differences, in our DFT code, 2 runs (181 atoms): 203 to 217 s each on one H100.", "single points in r²SCAN, HSE06, DD-PBE0, HISS, with the search for lower states, in our DFT code, 4 runs (181 atoms): 41 to 53 s each on one H100."]}